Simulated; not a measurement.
{"title": "The residual resistivity of CuAl2 (θ phase) with H between the sites, 2.9 for each 100 of all its sites", "composition, at.%": {"Cu": 32.4, "Al": 64.8, "H": 2.8}, "the perfect crystal": "CuAl2 (θ phase), I4/mcm (140)", "series": ["The residual resistivity of CuAl2 (θ phase) with H between the sites", "The residual resistivity of CuAl2 (θ phase) with defects, about 3 for each 100 of all the crystal's sites", "The residual resistivity of conductors with H between the sites, about 3 for each 100 of all the crystal's sites"], "method": "The Kubo–Greenwood formula, summed by our own script on the levels and velocities of plane-wave PAW DFT in VASP 6.6.1, in r²SCAN, PBEsol and LDA, all on structures that PBEsol relaxed at 400 eV on 2×2×2 k-points. Each method has one self-consistent run on each cell, on 8 other inequivalent k-points, at 400 eV, with a Gaussian smearing of 0.1 eV and the PBE PAW datasets H, Al and Cu. The runs have no spin, and no moments were tried. A periodic cell conducts perfectly by itself, so each one's conductivity, as a mean over directions, was summed with an added scattering rate η of 0.1 to 0.5 eV (a Lorentzian's half width), and fitted to 1/(ρ + aη) + cη. The result is the cells' mean ρ, and the extrapolation is our own. The atoms are at rest, so it leaves out phonons, as well as grain boundaries, surfaces, spin–orbit coupling and localisation beyond the cell.", "structures found by": "Three supercells of different shapes each had 70 Cu and 140 Al sites. In each, 6 H atoms were put at random, but at least 2.1 Å apart, on images of one place. That place is the lowest that the learned potential PET-MAD found for a lone one, by relaxing it from 8 holes and points between neighbours. Each cell was shaken and relaxed on PET-MAD, and PBEsol then relaxed its atoms and its cell. The disorder is frozen in, and wasn't annealed. We didn't calculate whether the crystal would hold so much, or would hold it in this form, so a real film may instead have other defects, clusters or a second phase.", "our tests": "We compared about 680 of our results with about 3 defects for each 100 sites, in PBEsol, with the dilute limit by another method and program, which they needn't match exactly. In hosts with ample carriers, about 530 defects with no spin gave a median of 0.99 times that limit, with four fifths between 0.78 and 1.22 times, and all between 0.3 and 2.5. Another 70 weak scatterers, whose limit is under 5 µΩ·cm, gave 0.8 to 2.3 times, and 34 that were run with spin 0.2 to 1.9. In semimetals and other hosts with few carriers, 46 gave 0.1 to 3.3 times. That leaves out the cases that we call unresolved and ten whose guests lay in another place, and no larger amount was compared. The functionals share these errors, so their spread is no bound on them.", "lab check": "This method narrowly passed its lab check on crystals. r²SCAN (or PBEsol, for three with moments) was off by a factor of 1.32 on average, where our limit for passing is 1.35, against the measured residual resistivities of 21 crystals with 2 to 26% of vacancies or solutes. It gave 0.6 to 1.3 times the measured value, but 3.5 times for one nitride whose perfect crystal is unstable. It put in the right order all ten pairs that differ only in amount, and whose measured values differ by over 20%. None had interstitials or exchanged atoms, and none was of NiAl, TiN, Ru, Mo, Rh or Ir.", "doubts": ["The perfect crystal should give zero, but gives 0.77 µΩ·cm in r²SCAN, 0.72 µΩ·cm in PBEsol and 0.66 µΩ·cm in LDA, as the fit can take low transitions between a crystal's own bands for scattering. This value may be too high by about as much.", "Some of these results are doubtful; see the notes after them."], "the methods' range, as % of their mean": 21, "each element's rough share of the states at the Fermi level within the atoms' spheres, in r²SCAN, %": {"Cu": 55, "Al": 45, "H": 0}, "the first cell": {"vectors, Å": [[-12.004, -5.997, 4.839], [-6.019, 12.009, -4.862], [-3.02, -9.02, -12.173]], "atoms, Å": [["H", -12.02, 3.0, -0.02], ["H", -14.98, 0.03, -0.01], ["H", -12.02, -9.02, -4.89], ["H", -12.01, -3.0, 2.38], ["H", -6.02, -3.01, -7.31], ["H", -12.02, 9.01, -2.44], ["Al", -17.08, -2.05, -9.73], ["Al", -15.98, -6.97, -7.31], ["Al", -15.99, -5.06, -9.7], ["Al", -17.08, -3.96, -7.31], ["Al", -14.08, 0.95, -12.14], ["Al", -12.99, -3.97, -9.71], ["Al", -13.0, -2.03, -12.13], ["Al", -14.08, -0.96, -9.73], ["Al", -5.07, -8.07, -9.73], ["Al", -10.0, -0.97, -12.17], ["Al", -10.0, 0.94, -14.59], ["Al", -11.08, 2.04, -12.16], ["Al", -14.07, -5.06, -7.31], ["Al", -13.19, -10.18, -4.87], ["Al", -12.97, -8.06, -7.35], ["Al", -14.06, -6.97, -4.89], ["Al", -11.07, -2.06, -9.73], ["Al", -9.97, -6.97, -7.37], ["Al", -9.99, -5.06, -9.76], ["Al", -11.06, -3.97, -7.32], ["Al", -8.08, 0.95, -12.15], ["Al", -6.98, -3.97, -9.77], ["Al", -6.99, -2.06, -12.16], ["Al", -8.07, -0.97, -9.78], ["Al", -8.07, -5.06, -7.31], ["Al", -12.99, 2.04, -9.75], ["Al", -6.98, -8.06, -7.31], ["Al", -8.04, -6.96, -4.88], ["Al", -5.06, -2.05, -9.76], ["Al", -9.99, 5.02, -12.16], ["Al", -3.99, -5.07, -9.77], ["Al", -4.85, -4.18, -7.29], ["Al", -10.85, -7.84, -4.89], ["Al", -15.99, -0.96, -7.31], ["Al", -15.99, 0.95, -9.73], ["Al", -17.08, 2.05, -7.28], ["Al", -14.07, 0.96, -7.32], ["Al", -12.98, -3.97, -4.9], ["Al", -12.98, -2.06, -7.33], ["Al", -14.07, -0.95, -4.91], ["Al", -11.08, 3.95, -9.73], ["Al", -9.99, -0.96, -7.33], ["Al", -9.98, 0.95, -9.74], ["Al", -11.06, 2.05, -7.32], ["Al", -2.04, -5.06, -7.23], ["Al", -6.98, 2.04, -9.73], ["Al", -18.99, -2.05, -7.31], ["Al", -8.08, 5.04, -9.72], ["Al", -11.06, -2.05, -4.9], ["Al", -9.97, -6.96, -2.42], ["Al", -9.97, -5.04, -4.88], ["Al", -11.07, -3.96, -2.47], ["Al", -8.06, 0.97, -7.3], ["Al", -6.98, -3.97, -4.85], ["Al", -7.19, -1.84, -7.31], ["Al", -8.06, -0.96, -4.84], ["Al", -17.07, -2.05, -4.89], ["Al", -3.97, -0.96, -7.29], ["Al", -15.98, -5.06, -4.9], ["Al", -5.06, 2.04, -7.31], ["Al", -5.06, -2.04, -4.82], ["Al", -9.97, 5.04, -7.31], ["Al", -3.97, -5.05, -4.82], ["Al", -5.05, -3.95, -2.44], ["Al", -14.06, -5.05, -2.47], ["Al", -18.99, 2.05, -4.88], ["Al", -12.98, -8.04, -2.41], ["Al", -2.06, -0.95, -4.85], ["Al", -17.08, 3.97, -4.88], ["Al", -15.97, -0.95, -2.51], ["Al", -15.99, 0.96, -4.9], ["Al", -17.06, 2.05, -2.51], ["Al", -8.06, -5.05, -2.45], ["Al", -12.97, 2.06, -4.91], ["Al", -12.99, 3.95, -7.31], ["Al", -14.07, 5.06, -4.9], ["Al", -14.06, 0.97, -2.55], ["Al", -12.97, -3.97, -0.07], ["Al", -12.97, -2.04, -2.54], ["Al", -13.83, -1.19, -0.09], ["Al", -11.06, 3.96, -4.89], ["Al", -9.97, -0.95, -2.48], ["Al", -9.96, 0.96, -4.9], ["Al", -11.06, 2.06, -2.51], ["Al", -8.06, 6.96, -7.29], ["Al", -6.96, 2.06, -4.88], ["Al", -6.97, 3.95, -7.31], ["Al", -8.05, 5.05, -4.88], ["Al", -11.03, -2.03, -0.07], ["Al", -15.97, 5.04, -2.46], ["Al", -9.97, -5.04, -0.07], ["Al", -10.83, -4.17, 2.42], ["Al", -8.06, 0.97, -2.46], ["Al", -6.97, -3.95, -0.07], ["Al", -6.97, -2.04, -2.45], ["Al", -8.06, -0.94, -0.07], ["Al", -5.05, 3.96, -4.87], ["Al", -3.96, -0.94, -2.44], ["Al", -3.97, 0.97, -4.87], ["Al", -5.05, 2.06, -2.44], ["Al", -2.05, 0.96, -2.43], ["Al", -6.98, 8.06, -4.87], ["Al", -0.95, -2.04, -2.44], ["Al", -2.04, -0.96, 0.01], ["Al", -14.05, 6.96, -2.45], ["Al", -13.2, 1.83, -0.03], ["Al", -12.98, 3.98, -2.49], ["Al", -17.09, -3.97, -12.18], ["Al", -5.04, -2.03, -0.05], ["Al", -9.97, 5.03, -2.5], ["Al", -9.97, 6.96, -4.93], ["Al", -10.85, 7.84, -2.44], ["Al", -13.87, -4.84, -12.19], ["Al", -13.0, -9.97, -9.77], ["Al", -9.98, 0.97, -0.04], ["Al", -14.06, -6.98, -9.72], ["Al", -8.04, 6.96, -2.44], ["Al", -6.97, 2.05, -0.02], ["Al", -6.97, 3.96, -2.44], ["Al", -11.07, -3.96, -12.18], ["Al", -17.06, 3.99, -0.02], ["Al", -3.99, 5.05, -2.39], ["Al", -16.2, 1.18, -0.02], ["Al", -8.08, -0.96, -14.55], ["Al", -11.07, -8.05, -9.76], ["Al", -16.01, -0.98, -12.14], ["Al", -10.19, -10.85, -9.78], ["Al", -11.05, -9.98, -7.31], ["Al", -8.07, -5.06, -12.17], ["Al", -6.97, -9.98, -9.76], ["Al", -3.96, 0.95, -0.01], ["Al", -8.07, -6.98, -9.75], ["Al", -17.08, -8.03, -9.68], ["Al", -3.98, -6.99, -12.13], ["Al", -13.19, -1.82, 2.46], ["Al", -5.07, -3.97, -12.11], ["Al", -14.05, -11.06, -7.33], ["Al", -18.99, -3.97, -9.74], ["Al", -18.99, -2.05, -12.14], ["Al", -20.09, -0.98, -9.74], ["Cu", -18.04, -6.0, -8.52], ["Cu", -6.03, 0.0, -10.94], ["Cu", -15.05, -3.03, -10.94], ["Cu", -15.03, -3.01, -8.52], ["Cu", -12.04, 0.0, -13.38], ["Cu", -12.03, -0.01, -10.94], ["Cu", -15.01, -9.0, -6.1], ["Cu", -15.02, -8.99, -3.66], ["Cu", -12.02, -6.01, -8.54], ["Cu", -12.03, -6.01, -6.11], ["Cu", -9.04, -3.01, -10.96], ["Cu", -9.02, -3.02, -8.54], ["Cu", -9.02, -9.02, -6.1], ["Cu", -15.03, 2.99, -8.52], ["Cu", -6.03, -6.01, -8.52], ["Cu", -6.02, -6.02, -6.08], ["Cu", -18.03, -0.01, -8.51], ["Cu", -18.03, -0.01, -6.09], ["Cu", -15.03, -3.01, -6.11], ["Cu", -15.02, -3.01, -3.7], ["Cu", -12.03, 0.0, -8.53], ["Cu", -12.02, 0.0, -6.12], ["Cu", -9.03, 2.99, -10.94], ["Cu", -9.02, 2.99, -8.52], ["Cu", -12.02, -6.01, -3.67], ["Cu", -12.02, -6.0, -1.24], ["Cu", -9.02, -3.01, -6.1], ["Cu", -9.02, -3.0, -3.67], ["Cu", -6.01, 0.0, -8.52], ["Cu", -6.01, 0.0, -6.08], ["Cu", -6.01, -6.02, -3.66], ["Cu", -12.02, 6.0, -6.11], ["Cu", -3.02, -3.0, -6.05], ["Cu", -3.0, -3.0, -3.64], ["Cu", -6.03, 6.0, -8.52], ["Cu", -6.01, 6.0, -6.09], ["Cu", -15.02, 3.0, -6.11], ["Cu", -15.03, 3.02, -3.7], ["Cu", -15.03, -3.0, -1.28], ["Cu", -3.01, 3.0, -3.66], ["Cu", -12.01, 0.0, -3.72], ["Cu", -12.01, 0.03, -1.29], ["Cu", -9.01, 3.0, -6.1], ["Cu", -9.0, 3.0, -3.68], ["Cu", -12.02, -6.0, 1.19], ["Cu", -12.01, -6.0, 3.64], ["Cu", -9.02, -3.0, -1.27], ["Cu", -9.01, -3.0, 1.17], ["Cu", -6.01, 0.02, -3.66], ["Cu", -6.01, 0.02, -1.24], ["Cu", -9.01, 9.01, -6.09], ["Cu", -9.02, 9.02, -3.66], ["Cu", -15.01, 3.02, -1.26], ["Cu", -18.03, -6.0, -10.96], ["Cu", -12.03, 6.02, -3.69], ["Cu", -12.04, 6.01, -1.23], ["Cu", -12.0, 0.01, 1.19], ["Cu", -15.01, -9.02, -8.52], ["Cu", -9.02, 3.0, -1.25], ["Cu", -12.03, -6.02, -10.97], ["Cu", -6.01, 6.0, -3.65], ["Cu", -9.05, -3.02, -13.38], ["Cu", -12.02, -12.03, -8.53], ["Cu", -12.01, -12.02, -6.08], ["Cu", -9.01, -9.01, -10.99], ["Cu", -9.0, -9.02, -8.54], ["Cu", -3.01, 2.98, -1.2], ["Cu", -6.03, -6.03, -10.95], ["Cu", -9.04, 2.98, -15.8], ["Cu", -9.03, 2.98, -13.37]]}, "notes_on_the_results": {"doubts": ["In r²SCAN, PBEsol and LDA the cells differ so much that the value is over 15% unsure."]}, "run_times": ["relaxations with the learned potential PET-MAD, and not DFT, 5 runs (55 to 216 atoms): 36 to 43 s each on 4 vCPUs (AMD EPYC).", "PBEsol relaxation, in VASP, 4 runs (210 to 216 atoms): 405 to 3,358 s each on 32 vCPUs (AMD EPYC, Intel Xeon).", "r²SCAN single point with optical matrix elements, in VASP, 6 runs (210 to 216 atoms): 1,241 to 2,717 s each on 32 vCPUs (AMD EPYC, Intel Xeon).", "PBEsol single point with optical matrix elements, in VASP, 6 runs (210 to 216 atoms): 1,406 to 2,490 s each on 32 vCPUs (AMD EPYC, Intel Xeon).", "LDA single point with optical matrix elements, in VASP, 6 runs (210 to 216 atoms): 1,130 to 1,854 s each on 32 vCPUs (AMD EPYC, Intel Xeon)."]}